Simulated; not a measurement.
{"formula": "Sr3NiGa3", "space_group": "C2/m", "property": "electric field gradients and quadrupole couplings", "method": {"name": "r²SCAN", "program": "our DFT code", "known_error": "In our tests on 74 crystals, 83 quadrupole couplings of various elements lay typically 10% from the measured ones, and within 25% four times in five, though small ones can be far off."}, "notes": ["The gradients are for atoms at rest. Vzz is the tensor's principal value of largest size. A coupling is the size of eQVzz/h, for the isotope's tabulated quadrupole moment Q (Stone, IAEA, INDC(NDS)-0833, 2021). A site's number counts its element's sites in the structure's order.", "The gradient at Ni is less sure than the known error says. In our repeats of gradients over 0.3 × 10²¹ V/m² that passed our other checks, our DFT code's and VASP's sizes differed by over a quarter at 17 of 48 sites of Ni and 12 of 44 of Ir, against 4% of all others."], "caution": "Some of these results are doubtful; see the notes after them.", "structure": {"cell": {"a": 12.025, "b": 4.317, "c": 15.399, "beta": 110.54}, "sites": [["Sr", "4i", 0.0165, 0, 0.3908], ["Sr", "4i", 0.1073, 0, 0.9194], ["Sr", "4i", 0.2468, 0, 0.2369], ["Ni", "4i", 0.2743, 0, 0.6066], ["Ga", "4i", 0.3047, 0, 0.4575], ["Ga", "4i", 0.3993, 0, 0.9216], ["Ga", "4i", 0.4473, 0, 0.754]], "relaxed_in": "r²SCAN", "starting_structure": "a guess, made by putting other elements into a known structure and scaling its cell"}, "values": {"sites": {"Sr1": {"Vzz_1e21_V_per_m2": 3.2, "asymmetry": 0.56, "isotope": "87Sr", "quadrupole_coupling_size_MHz": 23.6, "highest_NQR_line_MHz": 3.83}, "Sr2": {"Vzz_1e21_V_per_m2": 2.54, "asymmetry": 0.21, "isotope": "87Sr", "quadrupole_coupling_size_MHz": 18.7, "highest_NQR_line_MHz": 3.11}, "Sr3": {"Vzz_1e21_V_per_m2": -3.36, "asymmetry": 0.22, "isotope": "87Sr", "quadrupole_coupling_size_MHz": 24.8, "highest_NQR_line_MHz": 4.12}, "Ni": {"Vzz_1e21_V_per_m2": -0.92, "asymmetry": 0.97, "isotope": "61Ni", "quadrupole_coupling_size_MHz": 3.6, "highest_NQR_line_MHz": 2.06}, "Ga1": {"Vzz_1e21_V_per_m2": 5.56, "asymmetry": 0.91, "Vzz_axis": "at 66° to its shortest bond (to Ni)", "isotope": "69Ga", "quadrupole_coupling_size_MHz": 23.0, "highest_NQR_line_MHz": 13.0}, "Ga2": {"Vzz_1e21_V_per_m2": 5.28, "asymmetry": 0.61, "Vzz_axis": "along b", "isotope": "69Ga", "quadrupole_coupling_size_MHz": 21.8, "highest_NQR_line_MHz": 11.6}, "Ga3": {"Vzz_1e21_V_per_m2": 6.78, "asymmetry": 0.58, "Vzz_axis": "along b", "isotope": "69Ga", "quadrupole_coupling_size_MHz": 28.0, "highest_NQR_line_MHz": 14.8}}}, "ground_state": {"method": "r²SCAN", "program": "our DFT code", "energy_above_hull_meV_per_atom": 72, "magnetic_order": "none"}, "notes_on_the_results": {"notes": ["By Löwdin's projections, Ga1's p orbital along the axis of Vzz holds 0.74 electrons, and the two across it 0.80 each on average; Ga2's p orbital along the axis of Vzz holds 0.72 electrons, and the two across it 0.79 each on average; Ga3's p orbital along the axis of Vzz holds 0.70 electrons, and the two across it 0.83 each on average. These counts move charge from anions to cations, so they compare only between sites with like neighbours, and to about 0.03 electron. In our tests an imbalance of under 0.2 electron followed the gradient poorly.", "At Sr1, Sr2, Sr3 and Ni, a coarser mesh of k-points may change the gradient by up to a quarter, or by 0.04 × 10²¹ V/m² where it is small.", "Where the asymmetry is near 1, Vzz's sign and axis say little.", "The remaining notes are on the crystal's structure and ground state.", "The crystal's relaxation moved far from the starting structure."]}, "run_times": {"this_property": ["Our DFT code, r²SCAN single point with electric field gradients, 2 runs (14 atoms): 17 s (288 k-points) and 36 s (540 k-points) on 16 vCPUs (AMD EPYC).", "Our DFT code, r²SCAN single point (14 atoms, 288 k-points): 31 s on 16 vCPUs (AMD EPYC).", "Together these used 22 vCPU-minutes."]}}